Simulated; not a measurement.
{"formula": "Nb2P4O15", "space_group": "P2_1", "property": "refractive index and optical absorption", "method": {"name": "r²SCAN by independent particles, moved to HSE06's gap, without excitons, local fields, phonons or spin–orbit coupling", "program": "dft", "known_error": "In our tests on 54 crystals with direct gaps over 1.2 eV, it missed the refractive index measured below the gap by 3% on average, while Abbe numbers were about a quarter too high, and absorption near the edge was often only half the measured."}, "notes": ["The onsets share the error of HSE06's gap. In our tests on 35 oxides of early transition metals to which it gave over 4 eV, HSE06's gap was always wider than the measured one, mostly an edge of absorption, by 1.0 eV on average.", "The remaining notes are on the crystal's structure and ground state.", "In a wide-gap oxide of Ti, V, Nb, Ta, Mo or W, the gap in r²SCAN is typically 0 to 15% below the measured edge of absorption, by our tests."], "structure": {"cell": {"a": 8.435, "b": 6.649, "c": 10.951, "beta": 105.79}, "sites": [["Nb", "2a", 0.1961, 0, 0.4017], ["Nb", "2a", 0.2158, 0.9766, 0.8975], ["P", "2a", 0.1732, 0.6731, 0.1432], ["P", "2a", 0.1901, 0.2971, 0.6577], ["P", "2a", 0.413, 0.6149, 0.6113], ["P", "2a", 0.4163, 0.3512, 0.1456], ["O", "2a", 0.0153, 0.5566, 0.094], ["O", "2a", 0.0355, 0.4152, 0.5983], ["O", "2a", 0.1606, 0.2149, 0.3159], ["O", "2a", 0.1707, 0.809, 0.7769], ["O", "2a", 0.1735, 0.809, 0.2534], ["O", "2a", 0.1993, 0.2271, 0.7909], ["O", "2a", 0.2193, 0.1273, 0.5739], ["O", "2a", 0.2218, 0.7826, 0.0376], ["O", "2a", 0.2815, 0.7108, 0.5113], ["O", "2a", 0.3089, 0.1986, 0.0661], ["O", "2a", 0.319, 0.5193, 0.1975], ["O", "2a", 0.3451, 0.4425, 0.6823], ["O", "2a", 0.4463, 0.0215, 0.4294], ["O", "2a", 0.464, 0.957, 0.9143], ["O", "2a", 0.4818, 0.7692, 0.7213]], "relaxed_in": "r²SCAN", "starting_structure": "a calculated one from the Materials Project"}, "values": {"refractive_index_at_long_wavelengths": 1.69, "electronic_permittivity": 2.86, "refractive_index_at_589_nm": 1.72, "refractive_index_at_589_nm_by_polarisation": {"nearly perpendicular to the bc plane": 1.68, "at 7° from c": 1.73, "along b": 1.74}, "birefringence_at_long_wavelengths": 0.06, "birefringence_at_589_nm": 0.063, "abbe_number": 42, "onset_of_direct_absorption_at_1_per_μm_eV": 5.42, "onset_above_band_gap_eV": 0.08, "onset_of_direct_absorption_at_10_per_μm_eV": 5.69, "direct_absorption_at_589_nm_per_μm": 0, "efficiency_of_an_ideal_solar_cell_0.5_μm_thick_by_direct_absorption_percent": 0.0}, "ground_state": {"method": "r²SCAN", "program": "dft", "energy_above_hull_meV_per_atom": 15, "magnetic_order": "none"}, "notes_on_the_results": {"notes": ["Every transition is moved up by 1.23 eV, which makes the least direct gap 5.34 eV, as in HSE06. That is also its band gap.", "The transition across r²SCAN's least direct gap, at Γ, is weak: its Kane energy 2|p|²/m is 0.07 eV, as a mean over polarisations. The first transition at that point whose mean Kane energy is 1 eV or more lies 1.72 eV higher.", "Some polarisation reaches 1 per μm at 5.37 eV, and at 5.45 eV all of them do, a spread of 0.09 eV. The first polarisation lies at 23° from a and the last along b, 90° apart.", "Up to 12 eV, the mean ε₂, smoothed, has peaks of 1.4 at 6.1 eV, 3.3 at 7.4 eV and 2.8 at 10.6 eV.", "The remaining notes are on the crystal's structure and ground state.", "The crystal's relaxation began in space group P1 with 42 atoms in the primitive cell, and ended within 0.03 Å of the higher symmetry of space group P2_1."]}, "run_times": {"this_property": ["HSE06 single point with band energies (42 atoms, 12 k-points, bands at 1 k-point): 52 s on 16 vCPUs (AMD EPYC).", "r²SCAN single point with independent-particle optics, 2 runs (42 atoms, 36 k-points): 83 s (1 k-point for the optics, 92 empty bands) and 12 min (146 empty bands) on 16 vCPUs.", "Together these used 3.7 vCPU-hours."]}}